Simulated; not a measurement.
{"series": "XPS lines: Interstitial O at the interface, for amorphous HfO₂ between electrodes, by the electrode", "what_changes": "the electrode. The atom with the hole differs too, as each member says", "about": "These values are gathered from the members' own records, and the series may have further members that aren't given here. A pair of members is compared in the methods that have both. The methods disagree on it if two put it in opposite orders, each by more than any stated margin, and it's otherwise too close to tell if one is within that margin. Signs are counted likewise. A percentage is null where the mean size is within the margin. Agreement between methods doesn't show that they're right.", "quantities": [{"quantity": "the change that the defect makes in an atom's Hf 4f binding energy, in eV", "methods_and_checks": ["XPS binding energies by ΔSCF in VASP 6.6.1, with plane waves to 420 eV and PAW potentials, in the meta-GGA r²SCAN, the meta-GGA LAK and the GGA PBEsol, each self-consistent. A binding energy is the total energy with one core electron taken from one atom, less the ground state's, with the atoms held. The valence electrons relax about the hole. The hole is spherical and has no spin, and the other core electrons are frozen, so there are no multiplets, spin–orbit splittings, satellites or widths. The structures were relaxed beforehand in our DFT code's r²SCAN. The runs have the one k-point (¼, ¼, 0), 0.2 eV of Gaussian smearing and no spin. The electron goes to the Fermi level, so the cell stays neutral. The hole's periodic images are removed by this study's own model of a Gaussian charge between grounded plates, with the oxide's calculated optical permittivity. The metal's electrons screen the hole, partly on its own atom, whose gain is counted in the bands within about 1 eV of the Fermi level. Holes are made only in the metal and within about 5.5 Å of it, since in so small a cell a further one and its images can pull the oxide's conduction band down to the Fermi level. The defect has the lowest form that a search found near its site, from starts that were built by rule or proposed by learned potentials. It's named as it was built, and its bonds show what it became. Only a few of the added and near atoms have a hole. Most near ones were picked for a bond to an added atom or for the largest change of their potential in our DFT code, so they aren't typical. The Fermi level sets its charge. Its own images are removed by that model too, with the static permittivity and a charge that is fitted to the far atoms' levels. Each binding energy is calculated as a difference from the same line in a gas. A shift uses no measured value. Against measurements, this study's HSE06 values (r²SCAN's at metals) were off on average by 0.32 eV (28.4%) in 55 shifts of atoms at interfaces or defects (with the right sign in 50 of the 51 of 0.3 eV or more), 0.33 eV (12.1%) in 16 shifts between layers (with the right sign in 16 of the 16 of 0.3 eV or more) and 0.42 eV (42% of a typical shift of 1 eV) in 38 lines counted from another element's or from a metal's Fermi level. Our marks are 25% with nine right signs in ten for each of the first two groups, and 0.5 eV for the third. By those, the first misses. Without GeO₂'s values, whose miss led us to change Ge's PAW file, the first group was 0.29 eV (26.6%) off, and the first misses. 49 more measured values have no calculated one. A measured peak's assignment to a bonding is itself often inferred, and some were measured on another shell, as Ga's and Ge's 3d. As a test of the frozen core, HSE06's shifts between gas molecules were set against all-electron ΔSCF in PySCF: Hf 4f was, on average over 3 shifts, 0.29 eV (21%) too large. Each value is one atom's, in one small model, and atoms of one bonding differ by a few tenths of an eV in a glass. The core is frozen but for the hole."], "members": [{"member": "TaN(001) with 4.8 more O per nm²: interstitial O, 1.9 Å into the amorphous HfO₂ from the electrode's outer plane at interface 2: Hf206, bonded to the added O, with bonds to six O", "note": "With the defect, 4 bonds beyond the defect's own atoms have formed or broken, so the changes include a rearrangement of the stack. In r²SCAN, LAK and PBEsol the hole on Hf206 with the defect takes much of an electron from the metal, so its line is a well-screened state's, up to about 1 eV under the poorly screened one. In r²SCAN, LAK and PBEsol the hole on Hf206 in the clean stack takes much of an electron from the metal, so its line is a well-screened state's, up to about 1 eV under the poorly screened one.", "r²SCAN": -0.09, "LAK": -0.08, "PBEsol": -0.09}, {"member": "TiN(001) with 5.2 more O per nm²: interstitial O, 1.5 Å into the amorphous HfO₂ from the electrode's outer plane at interface 1: Hf201, bonded to the added O, with bonds to seven O", "note": "With the defect, Ti124 lies 2.4 Å from its own site in the clean stack; 15 bonds beyond the defect's own atoms have formed or broken, so the changes include a rearrangement of the stack.", "r²SCAN": -0.15, "LAK": -0.15, "PBEsol": -0.17}, {"member": "TiN(001) with 5.2 more O per nm²: interstitial O, 1.8 Å into the amorphous HfO₂ from the electrode's outer plane at interface 2: Hf171, bonded to the added O, with bonds to seven O and one N", "note": "With the defect, O163 lies 2.8 Å from its own site in the clean stack; the added O302 has taken the site of O163; 11 bonds beyond the defect's own atoms have formed or broken, so the changes include a rearrangement of the stack.", "r²SCAN": -0.15, "LAK": -0.16, "PBEsol": -0.15}, {"member": "TiN(001): interstitial O, 1.7 Å into the amorphous HfO₂ from the electrode's outer plane at interface 1: Hf266, bonded to the added O, with bonds to seven O and one N", "note": "With the defect, O144 lies 1.8 Å from its own site in the clean stack; the added O290 has taken the site of O144; 16 bonds beyond the defect's own atoms have formed or broken, so the changes include a rearrangement of the stack. In r²SCAN and LAK the hole on Hf266 with the defect takes much of an electron from the metal, so its line is a well-screened state's, up to about 1 eV under the poorly screened one. In r²SCAN, LAK and PBEsol the hole on Hf266 in the clean stack takes much of an electron from the metal, so its line is a well-screened state's, up to about 1 eV under the poorly screened one.", "r²SCAN": 1.04, "LAK": 1.04, "PBEsol": 0.97}, {"member": "TiN(001): interstitial O, 1.9 Å into the amorphous HfO₂ from the electrode's outer plane at interface 2: Hf225, bonded to the added O, with bonds to six O and one N", "note": "With the defect, O166 lies 2.5 Å from its own site in the clean stack; the added O290 has taken the site of O166; 6 bonds beyond the defect's own atoms have formed or broken, so the changes include a rearrangement of the stack. In r²SCAN, LAK and PBEsol the hole on Hf225 with the defect takes much of an electron from the metal, so its line is a well-screened state's, up to about 1 eV under the poorly screened one. In r²SCAN, LAK and PBEsol the hole on Hf225 in the clean stack takes much of an electron from the metal, so its line is a well-screened state's, up to about 1 eV under the poorly screened one.", "r²SCAN": 0.85, "LAK": 0.86, "PBEsol": 0.77}, {"member": "Ti₃AlC(001): interstitial O, 1.8 Å into the amorphous HfO₂ from the electrode's outer plane at interface 2: Hf246, bonded to the added O, with bonds to six O", "note": "In r²SCAN, LAK and PBEsol the hole on Hf246 with the defect takes much of an electron from the metal, so its line is a well-screened state's, up to about 1 eV under the poorly screened one. In r²SCAN, LAK and PBEsol the hole on Hf246 in the clean stack takes much of an electron from the metal, so its line is a well-screened state's, up to about 1 eV under the poorly screened one.", "r²SCAN": 0.48, "LAK": 0.51, "PBEsol": 0.38}, {"member": "W(110) with 6.2 more O per nm²: interstitial O, 1.4 Å outside the electrode's outer plane at interface 2: Hf128, bonded to the added O, with bonds to seven O", "note": "In r²SCAN, LAK and PBEsol the hole on Hf128 with the defect takes much of an electron from the metal, so its line is a well-screened state's, up to about 1 eV under the poorly screened one. In r²SCAN, LAK and PBEsol the hole on Hf128 in the clean stack takes much of an electron from the metal, so its line is a well-screened state's, up to about 1 eV under the poorly screened one.", "r²SCAN": 0.31, "LAK": 0.32, "PBEsol": 0.3}], "agreement": {"margin": 0.1, "all methods": {"on_each_member's_sign": {"agree": 6, "disagree": 0, "too_close_to_tell": 1}, "on_each_pair's_order": {"agree": 17, "disagree": 0, "too_close_to_tell": 4}}, "LAK against r²SCAN": {"on_each_member's_sign": {"agree": 6, "disagree": 0, "too_close_to_tell": 1}, "on_each_pair's_order": {"agree": 18, "disagree": 0, "too_close_to_tell": 3}, "mean_difference": 0.00714, "mean_absolute_difference_as_percent_of_the_mean_size": 2.3, "mean_absolute_difference_in_changes_between_members_as_percent_of_their_mean_size": 2.4}, "PBEsol against r²SCAN": {"on_each_member's_sign": {"agree": 6, "disagree": 0, "too_close_to_tell": 1}, "on_each_pair's_order": {"agree": 17, "disagree": 0, "too_close_to_tell": 4}, "mean_difference": -0.04, "mean_absolute_difference_as_percent_of_the_mean_size": 9.1, "mean_absolute_difference_in_changes_between_members_as_percent_of_their_mean_size": 8.5}}}, {"quantity": "the added atom's O 1s binding energy from the Fermi level, in eV", "methods_and_checks": ["XPS binding energies by ΔSCF in VASP 6.6.1, with plane waves to 420 eV and PAW potentials, in the meta-GGA r²SCAN, the meta-GGA LAK and the GGA PBEsol, each self-consistent. A binding energy is the total energy with one core electron taken from one atom, less the ground state's, with the atoms held. The valence electrons relax about the hole. The hole is spherical and has no spin, and the other core electrons are frozen, so there are no multiplets, spin–orbit splittings, satellites or widths. The structures were relaxed beforehand in our DFT code's r²SCAN. The runs have the one k-point (¼, ¼, 0), 0.2 eV of Gaussian smearing and no spin. The electron goes to the Fermi level, so the cell stays neutral. The hole's periodic images are removed by this study's own model of a Gaussian charge between grounded plates, with the oxide's calculated optical permittivity. The metal's electrons screen the hole, partly on its own atom, whose gain is counted in the bands within about 1 eV of the Fermi level. Holes are made only in the metal and within about 5.5 Å of it, since in so small a cell a further one and its images can pull the oxide's conduction band down to the Fermi level. The defect has the lowest form that a search found near its site, from starts that were built by rule or proposed by learned potentials. It's named as it was built, and its bonds show what it became. Only a few of the added and near atoms have a hole. Most near ones were picked for a bond to an added atom or for the largest change of their potential in our DFT code, so they aren't typical. The Fermi level sets its charge. Its own images are removed by that model too, with the static permittivity and a charge that is fitted to the far atoms' levels. Each binding energy is calculated as a difference from the same line in a gas, and put on an absolute scale by the measured O 1s at 539.9 eV in H₂O (as given in Huang, J. Chem. Theory Comput., 20, 7990, 2024). A shift uses no measured value. Against measurements, this study's HSE06 values (r²SCAN's at metals) were off on average by 0.32 eV (28.4%) in 55 shifts of atoms at interfaces or defects (with the right sign in 50 of the 51 of 0.3 eV or more), 0.33 eV (12.1%) in 16 shifts between layers (with the right sign in 16 of the 16 of 0.3 eV or more) and 0.42 eV (42% of a typical shift of 1 eV) in 38 lines counted from another element's or from a metal's Fermi level. Our marks are 25% with nine right signs in ten for each of the first two groups, and 0.5 eV for the third. By those, the first misses. Without GeO₂'s values, whose miss led us to change Ge's PAW file, the first group was 0.29 eV (26.6%) off, and the first misses. 49 more measured values have no calculated one. A measured peak's assignment to a bonding is itself often inferred, and some were measured on another shell, as Ga's and Ge's 3d. Of the shifts in the first two groups, O's 12 were 0.50 eV (32.1%) off. As a test of the frozen core, HSE06's shifts between gas molecules were set against all-electron ΔSCF in PySCF: O 1s was, on average over 15 shifts, 0.02 eV (1%) off. Each value is one atom's, in one small model, and atoms of one bonding differ by a few tenths of an eV in a glass. The core is frozen but for the hole."], "members": [{"member": "TaN(001) with 4.8 more O per nm²: interstitial O, 1.9 Å into the amorphous HfO₂ from the electrode's outer plane at interface 2: O314, added, with bonds to two Hf and one Ta", "note": "With the defect, 4 bonds beyond the defect's own atoms have formed or broken, so the changes include a rearrangement of the stack.", "r²SCAN": 530.04, "LAK": 530.04, "PBEsol": 530.23}, {"member": "TaN(001) with 4.8 more O per nm²: interstitial O, 2.2 Å into the amorphous HfO₂ from the electrode's outer plane at interface 1: O314, added, with bonds to two Hf and one Ta", "r²SCAN": 530.32, "LAK": 530.31, "PBEsol": 530.53}, {"member": "TiN(001) with 5.2 more O per nm²: interstitial O, 1.5 Å into the amorphous HfO₂ from the electrode's outer plane at interface 1: O302, added, with bonds to two Ti and one Hf", "note": "With the defect, Ti124 lies 2.4 Å from its own site in the clean stack; 15 bonds beyond the defect's own atoms have formed or broken, so the changes include a rearrangement of the stack.", "r²SCAN": 529.69, "LAK": 529.64, "PBEsol": 529.86}, {"member": "TiN(001) with 5.2 more O per nm²: interstitial O, 1.8 Å into the amorphous HfO₂ from the electrode's outer plane at interface 2: O302, added, with bonds to two Hf and one Ti", "note": "With the defect, O163 lies 2.8 Å from its own site in the clean stack; the added O302 has taken the site of O163; 11 bonds beyond the defect's own atoms have formed or broken, so the changes include a rearrangement of the stack.", "r²SCAN": 529.81, "LAK": 529.8, "PBEsol": 529.93}, {"member": "TiN(001): interstitial O, 1.7 Å into the amorphous HfO₂ from the electrode's outer plane at interface 1: O290, added, with bonds to two Hf and one Ti", "note": "With the defect, O144 lies 1.8 Å from its own site in the clean stack; the added O290 has taken the site of O144; 16 bonds beyond the defect's own atoms have formed or broken, so the changes include a rearrangement of the stack.", "r²SCAN": 530.47, "LAK": 530.47, "PBEsol": 530.53}, {"member": "TiN(001): interstitial O, 1.9 Å into the amorphous HfO₂ from the electrode's outer plane at interface 2: O290, added, with bonds to two Hf and one Ti", "note": "With the defect, O166 lies 2.5 Å from its own site in the clean stack; the added O290 has taken the site of O166; 6 bonds beyond the defect's own atoms have formed or broken, so the changes include a rearrangement of the stack.", "r²SCAN": 530.83, "LAK": 530.86, "PBEsol": 530.86}, {"member": "Ti₃AlC(001): interstitial O, 1.2 Å outside the electrode's outer plane at interface 1: O286, added, with bonds to two Ti, one Al and one Hf", "note": "With the defect, 6 bonds beyond the defect's own atoms have formed or broken, so the changes include a rearrangement of the stack.", "r²SCAN": 530.98, "LAK": 530.9, "PBEsol": 531.1}, {"member": "Ti₃AlC(001): interstitial O, 1.8 Å into the amorphous HfO₂ from the electrode's outer plane at interface 2: O286, added, with bonds to two Hf and one Al", "r²SCAN": 531.02, "LAK": 530.96, "PBEsol": 531.06}, {"member": "W(110) with 6.2 more O per nm²: interstitial O, 1.3 Å outside the electrode's outer plane at interface 1: O251, added, with bonds to three W", "note": "With the defect, 4 bonds beyond the defect's own atoms have formed or broken, so the changes include a rearrangement of the stack.", "r²SCAN": 530.6, "LAK": 530.52, "PBEsol": 530.88}, {"member": "W(110) with 6.2 more O per nm²: interstitial O, 1.4 Å outside the electrode's outer plane at interface 2: O251, added, with bonds to three W and two Hf", "r²SCAN": 531.16, "LAK": 531.07, "PBEsol": 531.4}], "agreement": {"margin": 0.1, "all methods": {"on_each_member's_sign": {"agree": 10, "disagree": 0}, "on_each_pair's_order": {"agree": 38, "disagree": 0, "too_close_to_tell": 7}}, "LAK against r²SCAN": {"on_each_member's_sign": {"agree": 10, "disagree": 0}, "on_each_pair's_order": {"agree": 41, "disagree": 0, "too_close_to_tell": 4}, "mean_difference": -0.035, "mean_absolute_difference_as_percent_of_the_mean_size": 0.0, "mean_absolute_difference_in_changes_between_members_as_percent_of_their_mean_size": 7.9}, "PBEsol against r²SCAN": {"on_each_member's_sign": {"agree": 10, "disagree": 0}, "on_each_pair's_order": {"agree": 41, "disagree": 0, "too_close_to_tell": 4}, "mean_difference": 0.146, "mean_absolute_difference_as_percent_of_the_mean_size": 0.0, "mean_absolute_difference_in_changes_between_members_as_percent_of_their_mean_size": 16.6}}}, {"quantity": "the change that the defect makes in an atom's Ta 4f binding energy, in eV", "methods_and_checks": ["XPS binding energies by ΔSCF in VASP 6.6.1, with plane waves to 420 eV and PAW potentials, in the meta-GGA r²SCAN, the meta-GGA LAK and the GGA PBEsol, each self-consistent. A binding energy is the total energy with one core electron taken from one atom, less the ground state's, with the atoms held. The valence electrons relax about the hole. The hole is spherical and has no spin, and the other core electrons are frozen, so there are no multiplets, spin–orbit splittings, satellites or widths. The structures were relaxed beforehand in our DFT code's r²SCAN. The runs have the one k-point (¼, ¼, 0), 0.2 eV of Gaussian smearing and no spin. The electron goes to the Fermi level, so the cell stays neutral. The hole's periodic images are removed by this study's own model of a Gaussian charge between grounded plates, with the oxide's calculated optical permittivity. The metal's electrons screen the hole, partly on its own atom, whose gain is counted in the bands within about 1 eV of the Fermi level. Holes are made only in the metal and within about 5.5 Å of it, since in so small a cell a further one and its images can pull the oxide's conduction band down to the Fermi level. The defect has the lowest form that a search found near its site, from starts that were built by rule or proposed by learned potentials. It's named as it was built, and its bonds show what it became. Only a few of the added and near atoms have a hole. Most near ones were picked for a bond to an added atom or for the largest change of their potential in our DFT code, so they aren't typical. The Fermi level sets its charge. Its own images are removed by that model too, with the static permittivity and a charge that is fitted to the far atoms' levels. Each binding energy is calculated as a difference from the same line in a gas. A shift uses no measured value. Against measurements, this study's HSE06 values (r²SCAN's at metals) were off on average by 0.32 eV (28.4%) in 55 shifts of atoms at interfaces or defects (with the right sign in 50 of the 51 of 0.3 eV or more), 0.33 eV (12.1%) in 16 shifts between layers (with the right sign in 16 of the 16 of 0.3 eV or more) and 0.42 eV (42% of a typical shift of 1 eV) in 38 lines counted from another element's or from a metal's Fermi level. Our marks are 25% with nine right signs in ten for each of the first two groups, and 0.5 eV for the third. By those, the first misses. Without GeO₂'s values, whose miss led us to change Ge's PAW file, the first group was 0.29 eV (26.6%) off, and the first misses. 49 more measured values have no calculated one. A measured peak's assignment to a bonding is itself often inferred, and some were measured on another shell, as Ga's and Ge's 3d. As a test of the frozen core, HSE06's shifts between gas molecules were set against all-electron ΔSCF in PySCF: Ta 4f was, in one shift, 0.02 eV (1%) too small. Each value is one atom's, in one small model, and atoms of one bonding differ by a few tenths of an eV in a glass. The core is frozen but for the hole."], "members": [{"member": "TaN(001) with 4.8 more O per nm²: interstitial O, 1.9 Å into the amorphous HfO₂ from the electrode's outer plane at interface 2: Ta26, bonded to the added O, with bonds to four N and two O", "note": "With the defect, 4 bonds beyond the defect's own atoms have formed or broken, so the changes include a rearrangement of the stack.", "r²SCAN": -0.1, "LAK": -0.08, "PBEsol": -0.11}, {"member": "TaN(001) with 4.8 more O per nm²: interstitial O, 2.2 Å into the amorphous HfO₂ from the electrode's outer plane at interface 1: Ta116, bonded to the added O, with bonds to five N and three O", "r²SCAN": 0.12, "LAK": 0.12, "PBEsol": 0.1}], "agreement": {"margin": 0.1, "all methods": {"on_each_member's_sign": {"agree": 0, "disagree": 0, "too_close_to_tell": 2}, "on_each_pair's_order": {"agree": 1, "disagree": 0}}, "LAK against r²SCAN": {"on_each_member's_sign": {"agree": 1, "disagree": 0, "too_close_to_tell": 1}, "on_each_pair's_order": {"agree": 1, "disagree": 0}, "mean_difference": 0.01, "mean_absolute_difference_as_percent_of_the_mean_size": 9.1, "mean_absolute_difference_in_changes_between_members_as_percent_of_their_mean_size": 9.1}, "PBEsol against r²SCAN": {"on_each_member's_sign": {"agree": 0, "disagree": 0, "too_close_to_tell": 2}, "on_each_pair's_order": {"agree": 1, "disagree": 0}, "mean_difference": -0.015, "mean_absolute_difference_as_percent_of_the_mean_size": 13.6, "mean_absolute_difference_in_changes_between_members_as_percent_of_their_mean_size": 4.5}}}, {"quantity": "the change that the defect makes in an atom's O 1s binding energy, in eV", "methods_and_checks": ["XPS binding energies by ΔSCF in VASP 6.6.1, with plane waves to 420 eV and PAW potentials, in the meta-GGA r²SCAN, the meta-GGA LAK and the GGA PBEsol, each self-consistent. A binding energy is the total energy with one core electron taken from one atom, less the ground state's, with the atoms held. The valence electrons relax about the hole. The hole is spherical and has no spin, and the other core electrons are frozen, so there are no multiplets, spin–orbit splittings, satellites or widths. The structures were relaxed beforehand in our DFT code's r²SCAN. The runs have the one k-point (¼, ¼, 0), 0.2 eV of Gaussian smearing and no spin. The electron goes to the Fermi level, so the cell stays neutral. The hole's periodic images are removed by this study's own model of a Gaussian charge between grounded plates, with the oxide's calculated optical permittivity. The metal's electrons screen the hole, partly on its own atom, whose gain is counted in the bands within about 1 eV of the Fermi level. Holes are made only in the metal and within about 5.5 Å of it, since in so small a cell a further one and its images can pull the oxide's conduction band down to the Fermi level. The defect has the lowest form that a search found near its site, from starts that were built by rule or proposed by learned potentials. It's named as it was built, and its bonds show what it became. Only a few of the added and near atoms have a hole. Most near ones were picked for a bond to an added atom or for the largest change of their potential in our DFT code, so they aren't typical. The Fermi level sets its charge. Its own images are removed by that model too, with the static permittivity and a charge that is fitted to the far atoms' levels. Each binding energy is calculated as a difference from the same line in a gas, and put on an absolute scale by the measured O 1s at 539.9 eV in H₂O (as given in Huang, J. Chem. Theory Comput., 20, 7990, 2024). A shift uses no measured value. Against measurements, this study's HSE06 values (r²SCAN's at metals) were off on average by 0.32 eV (28.4%) in 55 shifts of atoms at interfaces or defects (with the right sign in 50 of the 51 of 0.3 eV or more), 0.33 eV (12.1%) in 16 shifts between layers (with the right sign in 16 of the 16 of 0.3 eV or more) and 0.42 eV (42% of a typical shift of 1 eV) in 38 lines counted from another element's or from a metal's Fermi level. Our marks are 25% with nine right signs in ten for each of the first two groups, and 0.5 eV for the third. By those, the first misses. Without GeO₂'s values, whose miss led us to change Ge's PAW file, the first group was 0.29 eV (26.6%) off, and the first misses. 49 more measured values have no calculated one. A measured peak's assignment to a bonding is itself often inferred, and some were measured on another shell, as Ga's and Ge's 3d. Of the shifts in the first two groups, O's 12 were 0.50 eV (32.1%) off. As a test of the frozen core, HSE06's shifts between gas molecules were set against all-electron ΔSCF in PySCF: O 1s was, on average over 15 shifts, 0.02 eV (1%) off. Each value is one atom's, in one small model, and atoms of one bonding differ by a few tenths of an eV in a glass. The core is frozen but for the hole."], "members": [{"member": "TaN(001) with 4.8 more O per nm²: interstitial O, 2.2 Å into the amorphous HfO₂ from the electrode's outer plane at interface 1: O198, 2.4 Å from the defect's centre, with bonds to three Hf", "r²SCAN": -0.31, "LAK": -0.32, "PBEsol": -0.27}, {"member": "TiN(001) with 5.2 more O per nm²: interstitial O, 1.5 Å into the amorphous HfO₂ from the electrode's outer plane at interface 1: O192, 2.4 Å from the defect's centre, with bonds to two Hf and one Ti", "note": "With the defect, Ti124 lies 2.4 Å from its own site in the clean stack; 15 bonds beyond the defect's own atoms have formed or broken, so the changes include a rearrangement of the stack.", "r²SCAN": -0.53, "LAK": -0.55, "PBEsol": -0.49}, {"member": "TiN(001) with 5.2 more O per nm²: interstitial O, 1.8 Å into the amorphous HfO₂ from the electrode's outer plane at interface 2: O163, 2.8 Å from the defect's centre, with bonds to two Hf and one Ti", "note": "With the defect, O163 lies 2.8 Å from its own site in the clean stack; the added O302 has taken the site of O163; 11 bonds beyond the defect's own atoms have formed or broken, so the changes include a rearrangement of the stack.", "r²SCAN": -0.23, "LAK": -0.26, "PBEsol": -0.21}, {"member": "TiN(001): interstitial O, 1.7 Å into the amorphous HfO₂ from the electrode's outer plane at interface 1: O144, 2.3 Å from the defect's centre, with bonds to three Hf", "note": "With the defect, O144 lies 1.8 Å from its own site in the clean stack; the added O290 has taken the site of O144; 16 bonds beyond the defect's own atoms have formed or broken, so the changes include a rearrangement of the stack.", "r²SCAN": -0.44, "LAK": -0.44, "PBEsol": -0.4}, {"member": "TiN(001): interstitial O, 1.9 Å into the amorphous HfO₂ from the electrode's outer plane at interface 2: O166, 2.7 Å from the defect's centre, with bonds to three Hf", "note": "With the defect, O166 lies 2.5 Å from its own site in the clean stack; the added O290 has taken the site of O166; 6 bonds beyond the defect's own atoms have formed or broken, so the changes include a rearrangement of the stack.", "r²SCAN": -0.31, "LAK": -0.32, "PBEsol": -0.3}, {"member": "Ti₃AlC(001): interstitial O, 1.2 Å outside the electrode's outer plane at interface 1: O117, 3.9 Å from the defect's centre, with bonds to four Hf", "note": "With the defect, 6 bonds beyond the defect's own atoms have formed or broken, so the changes include a rearrangement of the stack.", "r²SCAN": 0.48, "LAK": 0.48, "PBEsol": 0.45}, {"member": "Ti₃AlC(001): interstitial O, 1.8 Å into the amorphous HfO₂ from the electrode's outer plane at interface 2: O194, 3.3 Å from the defect's centre, with bonds to three Hf", "r²SCAN": 0.35, "LAK": 0.37, "PBEsol": 0.31}, {"member": "W(110) with 6.2 more O per nm²: interstitial O, 1.3 Å outside the electrode's outer plane at interface 1: O110, 2.6 Å from the defect's centre, with bonds to three W and one Hf", "note": "With the defect, 4 bonds beyond the defect's own atoms have formed or broken, so the changes include a rearrangement of the stack.", "r²SCAN": 0.53, "LAK": 0.52, "PBEsol": 0.55}, {"member": "W(110) with 6.2 more O per nm²: interstitial O, 1.4 Å outside the electrode's outer plane at interface 2: O154, 2.6 Å from the defect's centre, with bonds to four Hf", "r²SCAN": 0.01, "LAK": 0.03, "PBEsol": 0.03}], "agreement": {"margin": 0.1, "all methods": {"on_each_member's_sign": {"agree": 8, "disagree": 0, "too_close_to_tell": 1}, "on_each_pair's_order": {"agree": 30, "disagree": 0, "too_close_to_tell": 6}}, "LAK against r²SCAN": {"on_each_member's_sign": {"agree": 8, "disagree": 0, "too_close_to_tell": 1}, "on_each_pair's_order": {"agree": 31, "disagree": 0, "too_close_to_tell": 5}, "mean_difference": -0.00444, "mean_absolute_difference_as_percent_of_the_mean_size": 3.8, "mean_absolute_difference_in_changes_between_members_as_percent_of_their_mean_size": 4.1}, "PBEsol against r²SCAN": {"on_each_member's_sign": {"agree": 8, "disagree": 0, "too_close_to_tell": 1}, "on_each_pair's_order": {"agree": 30, "disagree": 0, "too_close_to_tell": 6}, "mean_difference": 0.0133, "mean_absolute_difference_as_percent_of_the_mean_size": 8.2, "mean_absolute_difference_in_changes_between_members_as_percent_of_their_mean_size": 6.8}}}, {"quantity": "the change that the defect makes in an atom's Ti 2p binding energy, in eV", "methods_and_checks": ["XPS binding energies by ΔSCF in VASP 6.6.1, with plane waves to 420 eV and PAW potentials, in the meta-GGA r²SCAN, the meta-GGA LAK and the GGA PBEsol, each self-consistent. A binding energy is the total energy with one core electron taken from one atom, less the ground state's, with the atoms held. The valence electrons relax about the hole. The hole is spherical and has no spin, and the other core electrons are frozen, so there are no multiplets, spin–orbit splittings, satellites or widths. The structures were relaxed beforehand in our DFT code's r²SCAN. The runs have the one k-point (¼, ¼, 0), 0.2 eV of Gaussian smearing and no spin. The electron goes to the Fermi level, so the cell stays neutral. The hole's periodic images are removed by this study's own model of a Gaussian charge between grounded plates, with the oxide's calculated optical permittivity. The metal's electrons screen the hole, partly on its own atom, whose gain is counted in the bands within about 1 eV of the Fermi level. Holes are made only in the metal and within about 5.5 Å of it, since in so small a cell a further one and its images can pull the oxide's conduction band down to the Fermi level. The defect has the lowest form that a search found near its site, from starts that were built by rule or proposed by learned potentials. It's named as it was built, and its bonds show what it became. Only a few of the added and near atoms have a hole. Most near ones were picked for a bond to an added atom or for the largest change of their potential in our DFT code, so they aren't typical. The Fermi level sets its charge. Its own images are removed by that model too, with the static permittivity and a charge that is fitted to the far atoms' levels. Each binding energy is calculated as a difference from the same line in a gas, and put on an absolute scale by the measured Ti 2p₃/₂ at 465.4 eV in TiCl₄ (as given in Kahk, Faraday Discuss., 236, 364, 2022). A shift uses no measured value. Against measurements, this study's HSE06 values (r²SCAN's at metals) were off on average by 0.32 eV (28.4%) in 55 shifts of atoms at interfaces or defects (with the right sign in 50 of the 51 of 0.3 eV or more), 0.33 eV (12.1%) in 16 shifts between layers (with the right sign in 16 of the 16 of 0.3 eV or more) and 0.42 eV (42% of a typical shift of 1 eV) in 38 lines counted from another element's or from a metal's Fermi level. Our marks are 25% with nine right signs in ten for each of the first two groups, and 0.5 eV for the third. By those, the first misses. Without GeO₂'s values, whose miss led us to change Ge's PAW file, the first group was 0.29 eV (26.6%) off, and the first misses. 49 more measured values have no calculated one. A measured peak's assignment to a bonding is itself often inferred, and some were measured on another shell, as Ga's and Ge's 3d. As a test of the frozen core, HSE06's shifts between gas molecules were set against all-electron ΔSCF in PySCF: Ti 2p was, in one shift, 0.29 eV (7%) too large. Each value is one atom's, in one small model, and atoms of one bonding differ by a few tenths of an eV in a glass. The core is frozen but for the hole."], "members": [{"member": "TiN(001) with 5.2 more O per nm²: interstitial O, 1.5 Å into the amorphous HfO₂ from the electrode's outer plane at interface 1: Ti124, bonded to the added O, with bonds to five O and one N", "note": "With the defect, Ti124 lies 2.4 Å from its own site in the clean stack; 15 bonds beyond the defect's own atoms have formed or broken, so the changes include a rearrangement of the stack. In r²SCAN, LAK and PBEsol the hole on Ti124 with the defect takes much of an electron from the metal, so its line is a well-screened state's, up to about 1 eV under the poorly screened one.", "r²SCAN": 0.77, "LAK": 0.78, "PBEsol": 0.66}, {"member": "TiN(001) with 5.2 more O per nm²: interstitial O, 1.8 Å into the amorphous HfO₂ from the electrode's outer plane at interface 2: Ti15, bonded to the added O, with bonds to five N and one O", "note": "With the defect, O163 lies 2.8 Å from its own site in the clean stack; the added O302 has taken the site of O163; 11 bonds beyond the defect's own atoms have formed or broken, so the changes include a rearrangement of the stack.", "r²SCAN": 0.0, "LAK": 0.0, "PBEsol": 0.0}, {"member": "TiN(001): interstitial O, 1.7 Å into the amorphous HfO₂ from the electrode's outer plane at interface 1: Ti125, bonded to the added O, with bonds to five N and one O", "note": "With the defect, O144 lies 1.8 Å from its own site in the clean stack; the added O290 has taken the site of O144; 16 bonds beyond the defect's own atoms have formed or broken, so the changes include a rearrangement of the stack.", "r²SCAN": 0.17, "LAK": 0.19, "PBEsol": 0.1}, {"member": "TiN(001): interstitial O, 1.9 Å into the amorphous HfO₂ from the electrode's outer plane at interface 2: Ti26, bonded to the added O, with bonds to five N and one O", "note": "With the defect, O166 lies 2.5 Å from its own site in the clean stack; the added O290 has taken the site of O166; 6 bonds beyond the defect's own atoms have formed or broken, so the changes include a rearrangement of the stack.", "r²SCAN": 0.13, "LAK": 0.14, "PBEsol": 0.1}, {"member": "Ti₃AlC(001): interstitial O, 1.2 Å outside the electrode's outer plane at interface 1: Ti90, bonded to the added O, with bonds to two Al, two O and one C", "note": "With the defect, 6 bonds beyond the defect's own atoms have formed or broken, so the changes include a rearrangement of the stack.", "r²SCAN": 0.32, "LAK": 0.31, "PBEsol": 0.31}], "agreement": {"margin": 0.1, "all methods": {"on_each_member's_sign": {"agree": 2, "disagree": 0, "too_close_to_tell": 3}, "on_each_pair's_order": {"agree": 7, "disagree": 0, "too_close_to_tell": 3}}, "LAK against r²SCAN": {"on_each_member's_sign": {"agree": 4, "disagree": 0, "too_close_to_tell": 1}, "on_each_pair's_order": {"agree": 9, "disagree": 0, "too_close_to_tell": 1}, "mean_difference": 0.006, "mean_absolute_difference_as_percent_of_the_mean_size": 3.6, "mean_absolute_difference_in_changes_between_members_as_percent_of_their_mean_size": 4.0}, "PBEsol against r²SCAN": {"on_each_member's_sign": {"agree": 2, "disagree": 0, "too_close_to_tell": 3}, "on_each_pair's_order": {"agree": 7, "disagree": 0, "too_close_to_tell": 3}, "mean_difference": -0.044, "mean_absolute_difference_as_percent_of_the_mean_size": 15.8, "mean_absolute_difference_in_changes_between_members_as_percent_of_their_mean_size": 16.2}}}, {"quantity": "the change that the defect makes in an atom's Al 2p binding energy, in eV", "methods_and_checks": ["XPS binding energies by ΔSCF in VASP 6.6.1, with plane waves to 420 eV and PAW potentials, in the meta-GGA r²SCAN, the meta-GGA LAK and the GGA PBEsol, each self-consistent. A binding energy is the total energy with one core electron taken from one atom, less the ground state's, with the atoms held. The valence electrons relax about the hole. The hole is spherical and has no spin, and the other core electrons are frozen, so there are no multiplets, spin–orbit splittings, satellites or widths. The structures were relaxed beforehand in our DFT code's r²SCAN. The runs have the one k-point (¼, ¼, 0), 0.2 eV of Gaussian smearing and no spin. The electron goes to the Fermi level, so the cell stays neutral. The hole's periodic images are removed by this study's own model of a Gaussian charge between grounded plates, with the oxide's calculated optical permittivity. The metal's electrons screen the hole, partly on its own atom, whose gain is counted in the bands within about 1 eV of the Fermi level. Holes are made only in the metal and within about 5.5 Å of it, since in so small a cell a further one and its images can pull the oxide's conduction band down to the Fermi level. The defect has the lowest form that a search found near its site, from starts that were built by rule or proposed by learned potentials. It's named as it was built, and its bonds show what it became. Only a few of the added and near atoms have a hole. Most near ones were picked for a bond to an added atom or for the largest change of their potential in our DFT code, so they aren't typical. The Fermi level sets its charge. Its own images are removed by that model too, with the static permittivity and a charge that is fitted to the far atoms' levels. Each binding energy is calculated as a difference from the same line in a gas, and put on an absolute scale by the measured Al 2p at 79.33 eV in Al(C₅H₇O₂)₃ (as given in Schaaf, Lawrence Berkeley Laboratory preprint LBL-4176, 1975, on an old scale that is probably about 0.2 eV low). A shift uses no measured value. Against measurements, this study's HSE06 values (r²SCAN's at metals) were off on average by 0.32 eV (28.4%) in 55 shifts of atoms at interfaces or defects (with the right sign in 50 of the 51 of 0.3 eV or more), 0.33 eV (12.1%) in 16 shifts between layers (with the right sign in 16 of the 16 of 0.3 eV or more) and 0.42 eV (42% of a typical shift of 1 eV) in 38 lines counted from another element's or from a metal's Fermi level. Our marks are 25% with nine right signs in ten for each of the first two groups, and 0.5 eV for the third. By those, the first misses. Without GeO₂'s values, whose miss led us to change Ge's PAW file, the first group was 0.29 eV (26.6%) off, and the first misses. 49 more measured values have no calculated one. A measured peak's assignment to a bonding is itself often inferred, and some were measured on another shell, as Ga's and Ge's 3d. As a test of the frozen core, HSE06's shifts between gas molecules were set against all-electron ΔSCF in PySCF: Al 2p was, on average over 2 shifts, 0.15 eV (12%) off. Each value is one atom's, in one small model, and atoms of one bonding differ by a few tenths of an eV in a glass. The core is frozen but for the hole."], "members": [{"member": "Ti₃AlC(001): interstitial O, 1.2 Å outside the electrode's outer plane at interface 1: Al89, bonded to the added O, with bonds to six Ti and one O", "note": "With the defect, 6 bonds beyond the defect's own atoms have formed or broken, so the changes include a rearrangement of the stack.", "r²SCAN": 0.65, "LAK": 0.63, "PBEsol": 0.56}, {"member": "Ti₃AlC(001): interstitial O, 1.8 Å into the amorphous HfO₂ from the electrode's outer plane at interface 2: Al5, bonded to the added O, with bonds to eight Ti and one O", "r²SCAN": 0.77, "LAK": 0.78, "PBEsol": 0.65}], "agreement": {"margin": 0.1, "all methods": {"on_each_member's_sign": {"agree": 2, "disagree": 0}, "on_each_pair's_order": {"agree": 0, "disagree": 0, "too_close_to_tell": 1}}, "LAK against r²SCAN": {"on_each_member's_sign": {"agree": 2, "disagree": 0}, "on_each_pair's_order": {"agree": 1, "disagree": 0}, "mean_difference": -0.005, "mean_absolute_difference_as_percent_of_the_mean_size": 2.1, "mean_absolute_difference_in_changes_between_members_as_percent_of_their_mean_size": 25.0}, "PBEsol against r²SCAN": {"on_each_member's_sign": {"agree": 2, "disagree": 0}, "on_each_pair's_order": {"agree": 0, "disagree": 0, "too_close_to_tell": 1}, "mean_difference": -0.105, "mean_absolute_difference_as_percent_of_the_mean_size": 14.8, "mean_absolute_difference_in_changes_between_members_as_percent_of_their_mean_size": 25.0}}}, {"quantity": "the change that the defect makes in an atom's W 4f binding energy, in eV", "methods_and_checks": ["XPS binding energies by ΔSCF in VASP 6.6.1, with plane waves to 420 eV and PAW potentials, in the meta-GGA r²SCAN, the meta-GGA LAK and the GGA PBEsol, each self-consistent. A binding energy is the total energy with one core electron taken from one atom, less the ground state's, with the atoms held. The valence electrons relax about the hole. The hole is spherical and has no spin, and the other core electrons are frozen, so there are no multiplets, spin–orbit splittings, satellites or widths. The structures were relaxed beforehand in our DFT code's r²SCAN. The runs have the one k-point (¼, ¼, 0), 0.2 eV of Gaussian smearing and no spin. The electron goes to the Fermi level, so the cell stays neutral. The hole's periodic images are removed by this study's own model of a Gaussian charge between grounded plates, with the oxide's calculated optical permittivity. The metal's electrons screen the hole, partly on its own atom, whose gain is counted in the bands within about 1 eV of the Fermi level. Holes are made only in the metal and within about 5.5 Å of it, since in so small a cell a further one and its images can pull the oxide's conduction band down to the Fermi level. The defect has the lowest form that a search found near its site, from starts that were built by rule or proposed by learned potentials. It's named as it was built, and its bonds show what it became. Only a few of the added and near atoms have a hole. Most near ones were picked for a bond to an added atom or for the largest change of their potential in our DFT code, so they aren't typical. The Fermi level sets its charge. Its own images are removed by that model too, with the static permittivity and a charge that is fitted to the far atoms' levels. Each binding energy is calculated as a difference from the same line in a gas, and put on an absolute scale by the measured W 4f₇/₂ at 37.92 eV in W(CO)₆ (as given in Chen, Lawrence Berkeley Laboratory preprint LBL-11443, 1980). A shift uses no measured value. Against measurements, this study's HSE06 values (r²SCAN's at metals) were off on average by 0.32 eV (28.4%) in 55 shifts of atoms at interfaces or defects (with the right sign in 50 of the 51 of 0.3 eV or more), 0.33 eV (12.1%) in 16 shifts between layers (with the right sign in 16 of the 16 of 0.3 eV or more) and 0.42 eV (42% of a typical shift of 1 eV) in 38 lines counted from another element's or from a metal's Fermi level. Our marks are 25% with nine right signs in ten for each of the first two groups, and 0.5 eV for the third. By those, the first misses. Without GeO₂'s values, whose miss led us to change Ge's PAW file, the first group was 0.29 eV (26.6%) off, and the first misses. 49 more measured values have no calculated one. A measured peak's assignment to a bonding is itself often inferred, and some were measured on another shell, as Ga's and Ge's 3d. Of the shifts in the first two groups, W's 3 were 0.08 eV (22%) off, too small. As a test of the frozen core, HSE06's shifts between gas molecules were set against all-electron ΔSCF in PySCF: W 4f was, in one shift, 0.20 eV (5%) too large. Each value is one atom's, in one small model, and atoms of one bonding differ by a few tenths of an eV in a glass. The core is frozen but for the hole."], "members": [{"member": "W(110) with 6.2 more O per nm²: interstitial O, 1.3 Å outside the electrode's outer plane at interface 1: W72, bonded to the added O, with bonds to six W and three O", "note": "With the defect, 4 bonds beyond the defect's own atoms have formed or broken, so the changes include a rearrangement of the stack.", "r²SCAN": 0.48, "LAK": 0.5, "PBEsol": 0.46}, {"member": "W(110) with 6.2 more O per nm²: interstitial O, 1.4 Å outside the electrode's outer plane at interface 2: W13, bonded to the added O, with bonds to five W and three O", "r²SCAN": 0.37, "LAK": 0.37, "PBEsol": 0.35}], "agreement": {"margin": 0.1, "all methods": {"on_each_member's_sign": {"agree": 2, "disagree": 0}, "on_each_pair's_order": {"agree": 1, "disagree": 0}}, "LAK against r²SCAN": {"on_each_member's_sign": {"agree": 2, "disagree": 0}, "on_each_pair's_order": {"agree": 1, "disagree": 0}, "mean_difference": 0.01, "mean_absolute_difference_as_percent_of_the_mean_size": 2.4, "mean_absolute_difference_in_changes_between_members_as_percent_of_their_mean_size": 18.2}, "PBEsol against r²SCAN": {"on_each_member's_sign": {"agree": 2, "disagree": 0}, "on_each_pair's_order": {"agree": 1, "disagree": 0}, "mean_difference": -0.02, "mean_absolute_difference_as_percent_of_the_mean_size": 4.7, "mean_absolute_difference_in_changes_between_members_as_percent_of_their_mean_size": 0.0}}}]}